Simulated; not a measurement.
{"formula": "Ba2TiSi2O8", "space_group": "P4bm", "property": "Seebeck coefficient against doping and temperature", "of": {"carriers": "electrons"}, "method": {"name": "Boltzmann equation at a constant relaxation time, on HSE06's bands with spin–orbit coupling, as our own script fitted them to its levels and r²SCAN's", "program": "The DFT code and BoltzTraP2 26.3.1", "known_error": "In our only tests with gaps over 1 eV in r²SCAN, on three oxides and TiCoSb, whose gaps reach 2.2 eV, it fell short of all 14 measured coefficients, typically by a third. Our checks add no k-points between the lines that a note describes, so a value can occasionally be off by several times what they show, above all where many bands cross near an edge, as in a supercell."}, "notes": ["Each mass is that of one parabolic band with as many electrons and the same conductivity or Seebeck coefficient.", "While one sign of carrier conducts, the coefficient depends on how the relaxation time changes with energy, and not on its length. The second set of values has scattering in proportion to the density of states, which in doped crystals missed measurements by more, nearly always falling short, and sometimes had the wrong sign.", "The highest power factor is sought among the dopings of 10¹⁷ to 10²¹ per cm³ that give the coefficient the carriers' own sign, and leave the Fermi level within 0.5 eV of the gap.", "Doping only moves the Fermi level in the static crystal's bands, which is crude at 10²¹ per cm³. Phonon drag and polarons are left out, and whether the crystal can be so doped or so heated isn't calculated.", "The remaining notes are on the crystal's structure and ground state.", "In a wide-gap oxide of Ti, V, Nb, Ta, Mo or W, the gap in r²SCAN is typically 0 to 15% below the measured edge of absorption, by our tests."], "caution": "Some of these results are doubtful; see the notes after them.", "values": {"net_doping_per_cm3": [1e+18, 1e+19, 1e+20, 1e+21], "seebeck_coefficient_microvolt_per_K": {"300 K": [-688, -490, -292, -98], "600 K": [-738, -539, -340, -139], "900 K": [-759, -560, -361, -158]}, "seebeck_coefficient_with_scattering_by_density_of_states_microvolt_per_K": {"300 K": [-668, -469, -271, -71], "600 K": [-715, -516, -317, -113], "900 K": [-739, -541, -342, -137]}, "seebeck_coefficient_by_axis_microvolt_per_K": {"a": {"300 K": [-688, -490, -291, -97], "600 K": [-736, -538, -339, -137], "900 K": [-757, -558, -359, -155]}, "c": {"300 K": [null, null, null, null], "600 K": [null, null, null, null], "900 K": [null, null, null, null]}}, "conductivity_over_relaxation_time_1e18_per_ohm_m_s": {"300 K": [0.0072, 0.072, 0.7, 5.9], "600 K": [0.0047, 0.046, 0.46, 3.8], "900 K": [0.0031, 0.031, 0.31, 2.6]}, "conductivity_over_relaxation_time_by_axis_1e18_per_ohm_m_s": {"a": {"300 K": [0.011, 0.11, 1.1, 8.8], "600 K": [0.0069, 0.069, 0.68, 5.6], "900 K": [0.0046, 0.046, 0.45, 3.8]}, "c": {"300 K": [null, null, null, null], "600 K": [null, null, null, null], "900 K": [null, null, null, null]}}, "fermi_level_above_the_conduction_band_bottom_eV": {"300 K": [-0.16, -0.1, -0.03, 0.05], "600 K": [-0.36, -0.24, -0.12, 0.01], "900 K": [-0.59, -0.41, -0.23, -0.04]}, "conductivity_mass_in_electron_masses": {"300 K": [3.9, 3.9, 4.0, 4.8], "600 K": [6.1, 6.1, 6.2, 7.4], "900 K": [9.0, 9.1, 9.2, 11]}, "seebeck_mass_in_electron_masses": {"300 K": [4.5, 4.5, 4.4, 3.5], "600 K": [3.3, 3.3, 3.3, 2.7], "900 K": [2.6, 2.6, 2.6, 2.2]}, "highest_power_factor_over_relaxation_time_1e10_W_per_m_K2_s": {"300 K": 8.0, "600 K": 8.5, "900 K": 7.0}, "doping_at_that_power_factor_per_cm3": {"300 K": 4e+20, "600 K": 5e+20, "900 K": 6e+20}, "seebeck_coefficient_at_that_power_factor_microvolt_per_K": {"300 K": -184, "600 K": -194, "900 K": -200}, "gap_of_these_bands_eV": 5.85}, "structure": {"cell": {"a": 8.552, "c": 5.214}, "sites": [["Ba", "4c", 0.1731, 0.6731, 0], ["Ti", "2a", 0, 0, 0.4596], ["Si", "4c", 0.3719, 0.8719, 0.4831], ["O", "2a", 0, 0, 0.7833], ["O", "2b", 0.5, 0, 0.3673], ["O", "4c", 0.3736, 0.8736, 0.7884], ["O", "8d", 0.0772, 0.2073, 0.3518]], "relaxed_in": "r²SCAN", "starting_structure": "a measured one from the Crystallography Open Database"}, "ground_state": {"method": "r²SCAN", "program": "dft", "energy_above_hull_meV_per_atom": 0, "magnetic_order": "none"}, "notes_on_the_results": {"notes": ["The bands are r²SCAN's, corrected by a fit to HSE06's own levels at 36 k-points. Near the edges the fit misses a point that is left out of it by about 3 meV, on average.", "The bands have a gap of 5.85 eV, against a gap of 4.39 eV in r²SCAN with spin–orbit coupling.", "Within 0.3 eV of their bottom, the conduction bands have minima at Γ (one valley) and at X (2 valleys, 0.14 eV higher). Valleys with a barrier of under 15 meV between them count as one. Where two bands cross, the interpolation can make the crossing look like a valley.", "The sums count the calculated bands' states within 1.2 eV of the band edges, with BoltzTraP2's limit on the Fermi function's argument (fd._FD_XMAX) set to 60. For the second set, our script finds the mean squared velocity at each energy in bins of 0.005 meV, on up to eight randomly shifted k-meshes.", "BoltzTraP2 interpolated the bands from 273 k-points that symmetry leaves distinct, and misses further points near the edges by about 1 meV. The crystal's lattice planes lie up to 8.6 Å apart, so each k-point near a band edge was put on a line of 12 across the zone, at right angles to those planes. As a check, the sums were repeated with lines of half as many, with other random shifts. That changes the given tables of Seebeck coefficients and conductivities by 5% or less, with a coefficient's size taken as at least 86 μV/K and at most 500. Any that it changes by over 5%, or doesn't give, is null, as is an axis's coefficient wherever its conductivity is. So is any mass or power factor that rests on one, or itself changes by over 10%, or whose best doping isn't settled. The values along an axis are null wherever it conducts under 2% as well as the best, since the fit's errors of a few meV can exceed the bands' own dispersion along it.", "The values without an axis are for grains of all orientations side by side. It can conduct under 5% as well along c as it does at best, so the coefficient there is of little use."]}, "run_times": {"this_property": ["r²SCAN+SOC single point with band energies, 10 runs (26 atoms, 24 k-points): from 20 s (bands at 5 k-points) to 2.1 min (bands at 58 k-points) on 16 vCPUs, summing to 9.1 min.", "Gaussian-process model of a hybrid's correction to the bands, 3 runs: 2 to 3 s each on 4 vCPUs (AMD EPYC), summing to 7 s.", "HSE06+SOC single point with band energies, 3 runs (26 atoms, 12 k-points, light settings): from 5.0 min to 6.0 min (both of those: bands at 9 k-points) on 32 vCPUs (AMD EPYC), summing to 17 min.", "BoltzTraP2, band interpolation and Boltzmann transport, 2 runs (26 atoms, 50 bands): 69 s (273 irreducible k-points) and 78 s (150 irreducible k-points) on 4 vCPUs (Intel Xeon).", "BoltzTraP2, band interpolation and search for valleys (26 atoms, 50 bands, 105 irreducible k-points): 4 s on 4 vCPUs (Intel Xeon).", "Together these used 11 vCPU-hours."]}}